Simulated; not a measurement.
{"formula": "Si2ON2", "space_group": "Cmc2_1", "property": "point defect", "of": {"defect": "Ti on Si's site"}, "method": {"name": "r²SCAN supercell at one k-point, searched from several starting structures in PBEsol, corrected for its size, and set against HSE06's band edges, with the energies of the states that are stable or nearly so from a larger supercell of 160 atoms", "program": "VASP 6.6.1, with our DFT code for the band edges and the permittivity, and pydefect 0.10.1 for the correction", "known_error": "Twenty-nine levels of Ti to Cu, nearly all in tetrahedral semiconductors, were 0.2 eV from measured ones on average, but both in gaps of over 3.5 eV were 0.8 too high; formation energies were 0.5 eV off for Schottky and Frenkel pairs, nearly all in halides, and a like calculation of neutral oxygen vacancies was 0.8 eV off; those tests had no larger supercell. This method failed a later check on 3d metals on a host atom's site, though it would have passed without the cases in Ge. It missed 8 of 35 measured levels, and we allowed at most a fifth. With each missed one put at a band edge, it was off by 19% of the gap on average, and a guess of mid-gap by 23%. That leaves out 10 more, which it hadn't been run for. Of the 19 in hosts other than Ge it missed 1, and was off by 10%, against that guess's 24%."}, "notes": ["Charges from +2 to −4 were calculated, in a supercell of 80 atoms whose images lie 10.5 Å apart. There, at one mean-value k-point, away from Γ, VASP relaxed 53 defect structures with PBEsol, and then, with r²SCAN, the best at each charge that the defect held. A relaxation stops, often at its first step in the second functional, once it is predicted to gain under 4 meV more in the first or 8 meV in the second, and that gain is counted. One that runs out of steps may have up to 50 meV left. The size correction (after Kumagai and Oba) uses a static permittivity of 5.3 to 6.4 by axis.", "Where Ti has a partly filled d or f shell, its levels are less sure, since r²SCAN misplaces such a shell.", "The remaining notes are on the crystal's structure and ground state.", "The gap in r²SCAN is typically 20 to 30% too narrow, by our tests."], "caution": "Some of these results are doubtful; see the notes after them.", "structure": {"cell": {"a": 8.885, "b": 5.501, "c": 4.856}, "sites": [["Si", "8b", 0.1768, 0.1506, 0], ["O", "4a", 0, 0.2108, 0.0513], ["N", "8b", 0.2183, 0.1241, 0.6552]], "relaxed_in": "r²SCAN", "starting_structure": "a measured one from the Crystallography Open Database"}, "values": {"host_band_gap_eV": 6.61, "stable_charges": null, "transition_levels": [{"charges": "0/-1", "above_valence_band_eV": 4.65, "below_conduction_band_eV": 1.95}, {"charges": "-1/-2", "above_valence_band_eV": null, "below_conduction_band_eV": null}, {"charges": "-2/-3", "above_valence_band_eV": null, "below_conduction_band_eV": null}], "formation_energy_with_fermi_level_at_valence_band_top_eV": {"0": 1.42, "-1": 6.08, "-2": null, "-3": 18.53, "-4": 26.09}, "formation_energy_with_fermi_level_in_mid_gap_eV": 1.42, "growth_for_these_energies": {"favours_the_defect": "most", "chemical_potentials_from_elements_at_0_K_eV": {"Ti": -2.85, "Si": -1.71}, "in_equilibrium_with": ["N₂ gas at 1000 K and 1 bar", "solid SiO₂ from the Materials Project", "solid TiN from the Materials Project"]}, "unpaired_electrons": {"0": 0, "-1": 1, "-2": 0, "-3": 1}, "capture_of_a_carrier": {"charge_before": -1, "captures": "hole", "zero_phonon_line_eV": 4.65, "relaxation_energy_eV": 0.93, "mean_phonon_energy_meV": 101, "huang_rhys_factor": 9.2, "classical_barrier_to_nonradiative_capture_eV": 3.7, "emission_peak_if_radiative_eV": 3.72, "emission_width_at_300_K_eV": 0.74}}, "ground_state": {"method": "r²SCAN", "program": "our DFT code", "energy_above_hull_meV_per_atom": 0, "magnetic_order": "none"}, "notes_on_the_results": {"notes": ["Aligned by the mean electrostatic potential, HSE06's valence-band top lies 0.71 eV below r²SCAN's, and its conduction-band bottom 0.27 eV above r²SCAN's, whose gap is 5.63 eV with the supercell's settings. Unless it is said below, a deep level stays put while those edges move, so its depth changes by that edge's shift.", "With r²SCAN, VASP also relaxed the states that are stable or nearly so in a larger supercell, of 160 atoms whose images lie 13.2 Å apart, and corrected them likewise. That changed their energies by −0.03 eV at +1 with the hole trapped, −0.04 eV at 0, −0.10 eV at −1, +0.03 eV at −2 and −0.01 eV at −3. The results include those changes, while the structures, the relaxation that follows a capture and any other state's energy are the first cell's. Counting from the valence-band top, the first cell alone gave (+1/0) at 0.37 eV; (0/−1) at 4.72 eV; (−1/−3) at 6.18 eV. Not all of that is settled.", "At a charge of 0, it has 1 O at 1.80 Å and 3 N at 1.88 Å, where Si had 1 O at 1.62 Å and 3 N at 1.72 Å. At a charge of −1, with one unpaired electron and 93% of the atoms' spin on one Ti, it has 1 O at 1.85 Å and 3 N at 1.97 Å, where Si had 1 O at 1.62 Å and 3 N at 1.72 Å. At a charge of −3, with one unpaired electron and 94% of the atoms' spin on one Ti, it has 3 N at 2.00 to 2.07 Å and 1 O at 2.02 Å, where Si had 1 O at 1.62 Å and 3 N at 1.72 Å, and lies 0.5 Å off the site, and one O atom has moved 1.8 Å off its site. At a charge of +1 the defect has the localised hole. 65% of its orbital is on one N, with 8% on one O nearby. The N's 3 bonds to Si, of 1.72 Å, lengthen by 0.07 Å. Farther out, one O at 2.74 Å moves most, by 0.14 Å.", "At a charge of −1 the defect can capture a hole from the valence-band top, which frees 4.65 eV. The atoms then move, by 1.7 amu^½ Å in mass-weighted distance, and give 0.93 eV to phonons, so the emission peaks at 3.72 eV. Of that relaxation, 0.29 eV is the correction for the cell's size, mostly for the ions' polarisation beyond it. The motion and its forces are only those within the cell. By the forces that set off that motion, the phonons' mean energy is 101 meV, and so the Huang–Rhys factor is 9.2. That makes the band 0.73 eV wide at half its height in the cold, and 0.74 eV at 300 K. The two states' parabolas cross 3.7 eV up, which is the classical barrier to capture without light. Any error in HSE06's gap passes into these energies. Stiff modes rule the phonons' mean energy, so the Huang–Rhys factor is a lower bound. This isn't the light of a transition within Ti's own d or f shells, which wasn't calculated. The hole is taken from its band's edge, though by this method it first traps itself in this crystal, by 0.26 eV, which would lower the zero-phonon line by as much. In our tests in GaN, this method's emission peaks were 0.15 to 0.9 eV too low.", "The closed shell at a charge of −2 came out unstable beside a stable open one, from whose structure it wasn't started. So a lower form or spin of it may have been missed, and its energy and levels aren't settled. A hole traps itself beside it by 0.37 eV, and in the perfect crystal by 0.26 eV, so the defect hardly binds it, and the energy and levels at a charge of +1 aren't counted.", "These numbers aren't settled, and are only for information. The charges that came out stable are +1, 0, −1 and −3. With the Fermi level at the valence-band top, the formation energy came out at 3.62 eV at a charge of +2, 1.06 eV at +1 and 12.52 eV at −2. A localised carrier's energy is from an orbital of the distorted cell without it, and moves with its band edge from r²SCAN to HSE06. Counted from the valence-band top, the runs put the level (+1/0) at 0.37 eV and the level (−1/−3) at 6.23 eV.", "N₂ and O₂ are taken as no richer than at 1000 K and 1 bar, and all else is at 0 K. With the Fermi level less than 0.53 eV below the conduction-band bottom its energy is below zero, so it would form until it had pushed the Fermi level back.", "The size correction reaches 4.7 eV in the first supercell, so the energy at a charge of −3 and −4 is less sure. Its structure at a charge of −2 isn't described here, and may differ by bonds that are broken or made. Each charge's spin was chosen at a k-point that splits degenerate levels, and in PBEsol unless another came close there, so a higher one may be the true one. An electron that might trap itself beside it wasn't sought. Only the nearest neighbours are listed, so longer bonds may be left out. HSE06 often makes so wide a gap too narrow, by a few tenths of an eV or, in the widest, by over 2 eV, so levels may lie further from one edge or both than is given, and one just inside the true gap may be missed. The edges' error also passes into the formation energies of charged states, and of those with a shallow or localised carrier.", "This defect has no settled list of stable charges in r²SCAN, HSE06 or DD-RSH-CAM, so the functionals aren't compared on those, or on whether it has donor or acceptor levels. The one level that can be compared is (0/−1): r²SCAN and DD-RSH-CAM put it 70% and 59% of the way up their gaps, and differ by 11% of the gap. Levels that aren't settled in r²SCAN, HSE06 or DD-RSH-CAM are left out of this comparison, and the functionals may differ more on those. These results aren't independent: each hybrid starts from r²SCAN's structures and spins and tries no other charge, and r²SCAN takes HSE06's band edges.", "Across a series of dopants on Si's site in this crystal, r²SCAN, HSE06 and DD-RSH-CAM mostly agree on the trend of the levels that all three give as values. Among 9 dopants, 36 pairs of those levels have the same charges and lie at least 5% of the gap apart in some functional, and all three put 34 of these pairs in the same order. That leaves out any level that one of them doesn't settle, on which they may agree less. On whether a dopant can turn positive, negative, both or neither anywhere in the gap, they agree for 6 of the 7 whose stable charges all three give."]}, "run_times": {"this_property": ["Our DFT code, r²SCAN single point (10 atoms, 72 k-points): 4 s on 4 vCPUs (AMD EPYC).", "Our DFT code, HSE06 single point with band energies (10 atoms, 60 k-points, bands at 2 k-points): 28 s on 16 vCPUs (AMD EPYC).", "Our DFT code, r²SCAN single point with band energies (10 atoms, 180 k-points, bands at 4 k-points): 5 s on 4 vCPUs (AMD EPYC).", "Our DFT code, r²SCAN DFPT Γ-point phonons, permittivity and Born charges with their ground state (10 atoms, 72 k-points, further k-points of its own for the field's response): 14 s on 16 vCPUs (AMD EPYC).", "pydefect, finite-size charge corrections, 64 runs: 2 to 4 s each on 4 vCPUs, summing to 2.6 min.", "Its runs, timed or not, include those on the perfect crystal, and any on an element, but not those behind its hull of competing phases."]}}